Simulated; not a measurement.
{"formula": "Zn3PBr2Cl", "space_group": "Pm", "property": "spin–orbit splittings at the band edges", "method": {"name": "r²SCAN with spin–orbit coupling", "program": "dft", "known_error": "In our tests on 11 semiconductors with no atom heavier than tellurium, r²SCAN's split-off energies were typically 5% under the measured ones (in Carrier and Wei, arXiv:cond-mat/0403409), while its gaps are usually too narrow, and its spin splittings have had only one test against measurement (Sakano et al., arXiv:1205.3005)."}, "notes": ["The bands, and so the gap, were made self-consistent with spin–orbit coupling, with no atom moved.", "The remaining notes are on the crystal's structure and ground state.", "The gap in r²SCAN+rVV10 is typically 20 to 30% too narrow, by our tests."], "values": {"r²SCAN_gap_without_the_coupling_eV": 2.27, "r²SCAN_gap_with_the_coupling_eV": 2.27, "valence_top_at": "Γ", "conduction_bottom_at": "Γ", "valence_spin_splitting_meV": 0, "valence_spin_splitting_coefficient_α_eV_Å": "under 0.05", "conduction_spin_splitting_meV": 0, "conduction_spin_splitting_coefficient_α_eV_Å": 0.08}, "structure": {"cell": {"a": 6.469, "b": 3.983, "c": 6.819, "beta": 91.1}, "sites": [["Zn", "1a", 0, 0, 0], ["Zn", "1a", 0.4886, 0, 0.737], ["Zn", "1b", 0.0393, 0.5, 0.5706], ["P", "1a", 0.1397, 0, 0.6987], ["Br", "1b", 0.1242, 0.5, 0.2018], ["Br", "1b", 0.639, 0.5, 0.5498], ["Cl", "1a", 0.6482, 0, 0.04]], "relaxed_in": "r²SCAN+rVV10", "starting_structure": "a calculated one, made by putting other elements into a structure from the Materials Project or the Crystallography Open Database and relaxing it with the learned potential PET-OMat"}, "ground_state": {"method": "r²SCAN+rVV10", "program": "dft", "energy_above_hull_meV_per_atom": 0, "magnetic_order": "none"}, "notes_on_the_results": {"notes": ["Without the coupling, neither edge is a threefold level that lies clear of the other bands, so no split-off energy is given.", "Spins at the valence edge: the band's two branches lie within 1 meV of each other. Near Γ they have no splitting that is linear in k, or one with a coefficient under 0.05 eV Å. The fit gives about 0.011, which is too small to be resolved here.", "Spins at the conduction edge: the band's two branches lie within 1 meV of each other. Near Γ they part by 2αk, with a linear coefficient α of 0.08 eV Å roughly along [2 0 3], 0.07 along [0 1 0], and next to nothing at right angles to both. The spins circle round the point at right angles to k, in Rashba's pattern. Their component along any one axis makes up at most 59% of their squared length, with each direction of k weighted by its splitting squared. Rashba's pattern makes up 99% of the spins' squared length, with the same weights."]}, "run_times": {"this_property": ["r²SCAN single point, 2 runs (7 atoms): 7 s (48 k-points) and 19 s (216 k-points) on 4 vCPUs.", "r²SCAN single point with band energies, 2 runs (7 atoms, 48 k-points): 8 s (bands at 5 k-points) and 14 s (bands at 113 k-points) on 4 vCPUs.", "r²SCAN+SOC single point with band energies (7 atoms, 48 k-points, with a search for the band edges over many further k-points): 18 s on 16 vCPUs (AMD EPYC).", "Together these used 8.0 vCPU-minutes."]}}